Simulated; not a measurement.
{"formula": "RbKTl2I4", "space_group": "P2/m", "property": "orbital make-up of the electronic states", "method": {"name": "r²SCAN+rVV10, with Löwdin's projections of the states", "program": "our DFT code", "known_error": "In our tests on 61 crystals, our DFT code and VASP agreed within 0.05 eV on a centre and 1 point on a share nine times in ten, but another choice of orbitals often changes a share by 10 to 60% of itself, and typically moves a centre by 0.1 eV, or by 0.3 for an early metal's d and 0.7 for a metal's p."}, "notes": ["Our DFT code projects the states on free atoms' orbitals, made orthogonal by Löwdin's method, and our own script averages over energy, so counts and shares are approximate.", "A shell's centre is the mean energy of the middle 80% of its filled states, over all its element's atoms, and its marks are the means around their 10% and 90% points. Its count includes its share of the bonds, so a formally empty shell has one too.", "Energies are from the valence-band top, and states are counted down to −17 eV. A shell may have gaps between its marks, so its centre is a mean and needn't be a level. Weight in a distant band can pull a mark far out, and the centre too.", "The shares of the highest filled and the lowest empty state are means over any states that are degenerate with them. Those within 0.3 eV can differ, since a flatter band nearby can outweigh that state.", "The rest of the states lies in shells that aren't named, such as most elements' outer s, or in no orbital, as between the atoms. Most metals' empty p shells aren't projected on, so their neighbours' counts and shares take in part of that weight.", "These states are calculated without spin–orbit coupling, which would split I 5p, Rb 4p and Tl 6p.", "The remaining notes are on the crystal's structure and ground state.", "Without spin–orbit coupling, the gap in r²SCAN+rVV10 of a halide of Tl or Pb is typically about 10% too narrow.", "With spin–orbit coupling a gap in r²SCAN+rVV10 is usually too narrow, so it needn't be nearer the real one than the gap without."], "structure": {"cell": {"a": 8.641, "b": 4.984, "c": 8.68, "beta": 109.34}, "sites": [["Rb", "1a", 0, 0, 0], ["K", "1e", 0.5, 0.5, 0], ["Tl", "1f", 0, 0.5, 0.5], ["Tl", "1g", 0.5, 0, 0.5], ["I", "2m", 0.254, 0, 0.7468], ["I", "2n", 0.2575, 0.5, 0.257]], "relaxed_in": "r²SCAN+rVV10", "starting_structure": "a calculated one from the Alexandria database"}, "values": {"filled_shells": {"Rb 4p": {"electrons_per_atom": 6.0, "centre_eV": -9.9, "lower_mark_eV": -10.1, "upper_mark_eV": -9.8}, "K 3p": {"electrons_per_atom": 6.0, "centre_eV": -12.91, "lower_mark_eV": -12.9, "upper_mark_eV": -12.9}, "Tl 6s": {"electrons_per_atom": 2.0, "centre_eV": -3.72, "lower_mark_eV": -4.4, "upper_mark_eV": -0.2}, "Tl 6p": {"electrons_per_atom": 0.9, "centre_eV": null, "lower_mark_eV": null, "upper_mark_eV": -1.1}, "I 5p": {"electrons_per_atom": 5.5, "centre_eV": -1.13, "lower_mark_eV": -2.2, "upper_mark_eV": -0.4}}, "shares_within_0.3_eV_of_the_valence_band_top_percent": {"I 5p": 76, "Tl 6s": 22, "the rest": 2}, "shares_within_0.3_eV_of_the_conduction_band_bottom_percent": {"Tl 6p": 70, "I 5p": 3, "the rest": 27}, "shares_of_the_highest_filled_state_percent": {"I 5p": 77, "Tl 6s": 22, "the rest": 1}, "shares_of_the_lowest_empty_state_percent": {"Tl 6p": 65, "the rest": 34}}, "ground_state": {"method": "r²SCAN+rVV10", "program": "our DFT code", "energy_above_hull_meV_per_atom": 18, "magnetic_order": "none"}, "notes_on_the_results": {"notes": ["Part of Tl 6p lies far down, among the s bands, which pull its lower mark down to −11.4 eV, and can pull its centre too, which comes out at −2.90 eV, so neither is given as a value.", "The highest energy at which Rb 4p holds most of the states is −9.75 eV, and the next band begins 5.30 eV above that. The highest energy at which K 3p holds most of the states is −12.85 eV, and the next band begins 1.25 eV above that."]}, "run_times": {"this_property": ["Our DFT code, r²SCAN+rVV10 single point with density of states (8 atoms, 45 k-points, 539-point k-mesh for the density of states): 35 s on 16 vCPUs (Intel Xeon)."]}}